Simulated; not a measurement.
{"formula": "C5H9Cl4FeN2", "space_group": "P2_1", "property": "electric field gradients and quadrupole couplings", "method": {"name": "r²SCAN+rVV10", "program": "dft", "known_error": "In our tests on 74 crystals, none a known magnet or with a U, 83 quadrupole couplings lay typically 10% from the measured ones, but small ones can be far off, and in four salts with nearly degenerate d orbitals Fe's Mössbauer splittings were mostly 1.6 to 3 times too large."}, "notes": ["The gradients are for atoms at rest. Vzz is the tensor's principal value of largest size. A coupling is the size of eQVzz/h, for the isotope's tabulated quadrupole moment Q (Stone, IAEA, INDC(NDS)-0833, 2021). A site's number counts its element's sites in the structure's order.", "The gradients are those of the magnetic state, whose order, uneven filling of the orbitals or slight distortion can give a site a gradient or an asymmetry that the structure's symmetry forbids. Where it makes a site's atoms differ, the largest is given. An NQR line leaves out the hyperfine field of that order, which would split it.", "Our tests had no ²H, and no ¹⁴N in a molecule. Where water or a CH₃, NH₃ or NH₄ group turns, a measured coupling is an average, and can be far smaller.", "The remaining notes are on the crystal's structure and ground state.", "Without a U, the gap in r²SCAN+rVV10 of a compound with moments on an open d shell can be several times too narrow.", "r²SCAN+rVV10 can choose the wrong magnetic order, or give one to a crystal that really has none."], "caution": "The crystal's structure or ground state is in some doubt; see the notes after the results.", "values": {"sites": {"N1": {"Vzz_1e21_V_per_m2": -4.21, "asymmetry": 0.08, "isotope": "14N", "quadrupole_coupling_size_MHz": 2.08, "highest_NQR_line_MHz": 1.6}, "N2": {"Vzz_1e21_V_per_m2": -4.05, "asymmetry": 0.07, "isotope": "14N", "quadrupole_coupling_size_MHz": 2.0, "highest_NQR_line_MHz": 1.54}, "H1": {"Vzz_1e21_V_per_m2": 2.79, "asymmetry": 0.08, "isotope": "2H", "quadrupole_coupling_size_MHz": 0.193, "highest_NQR_line_MHz": 0.148}, "H2": {"Vzz_1e21_V_per_m2": 2.75, "asymmetry": 0.07, "isotope": "2H", "quadrupole_coupling_size_MHz": 0.19, "highest_NQR_line_MHz": 0.146}, "H3": {"Vzz_1e21_V_per_m2": 2.85, "asymmetry": 0.1, "isotope": "2H", "quadrupole_coupling_size_MHz": 0.197, "highest_NQR_line_MHz": 0.153}, "H4": {"Vzz_1e21_V_per_m2": 2.73, "asymmetry": 0.08, "isotope": "2H", "quadrupole_coupling_size_MHz": 0.189, "highest_NQR_line_MHz": 0.145}, "H5": {"Vzz_1e21_V_per_m2": 2.78, "asymmetry": 0.08, "isotope": "2H", "quadrupole_coupling_size_MHz": 0.192, "highest_NQR_line_MHz": 0.148}, "H6": {"Vzz_1e21_V_per_m2": 2.73, "asymmetry": 0.09, "isotope": "2H", "quadrupole_coupling_size_MHz": 0.189, "highest_NQR_line_MHz": 0.146}, "H7": {"Vzz_1e21_V_per_m2": 2.84, "asymmetry": 0.11, "isotope": "2H", "quadrupole_coupling_size_MHz": 0.196, "highest_NQR_line_MHz": 0.153}, "H8": {"Vzz_1e21_V_per_m2": 2.9, "asymmetry": 0.09, "isotope": "2H", "quadrupole_coupling_size_MHz": 0.2, "highest_NQR_line_MHz": 0.155}, "H9": {"Vzz_1e21_V_per_m2": 2.75, "asymmetry": 0.09, "isotope": "2H", "quadrupole_coupling_size_MHz": 0.19, "highest_NQR_line_MHz": 0.147}, "Fe": {"Vzz_1e21_V_per_m2": 1.13, "asymmetry": 0.31}, "C1": {"Vzz_1e21_V_per_m2": 4.22, "asymmetry": 0.07}, "C2": {"Vzz_1e21_V_per_m2": -2.5, "asymmetry": 0.51}, "C3": {"Vzz_1e21_V_per_m2": -1.63, "asymmetry": 0.41}, "C4": {"Vzz_1e21_V_per_m2": -2.6, "asymmetry": 0.38}, "C5": {"Vzz_1e21_V_per_m2": 4.16, "asymmetry": 0.05}, "Cl1": {"Vzz_1e21_V_per_m2": 8.88, "asymmetry": 0.09, "Vzz_axis": "towards a neighbouring Fe", "isotope": "35Cl", "quadrupole_coupling_size_MHz": 17.5, "highest_NQR_line_MHz": 8.78}, "Cl2": {"Vzz_1e21_V_per_m2": 8.82, "asymmetry": 0.09, "Vzz_axis": "towards a neighbouring Fe", "isotope": "35Cl", "quadrupole_coupling_size_MHz": 17.4, "highest_NQR_line_MHz": 8.73}, "Cl3": {"Vzz_1e21_V_per_m2": 9.32, "asymmetry": 0.14, "Vzz_axis": "towards a neighbouring Fe", "isotope": "35Cl", "quadrupole_coupling_size_MHz": 18.4, "highest_NQR_line_MHz": 9.24}, "Cl4": {"Vzz_1e21_V_per_m2": 9.36, "asymmetry": 0.05, "Vzz_axis": "towards a neighbouring Fe", "isotope": "35Cl", "quadrupole_coupling_size_MHz": 18.5, "highest_NQR_line_MHz": 9.25}}}, "structure": {"cell": {"a": 6.169, "b": 13.748, "c": 6.452, "beta": 90.01}, "sites": [["N", "2a", 0.0994, 0, 0.1212], ["N", "2a", 0.0636, 0.3975, 0.0793], ["H", "2a", -0.1652, 0.5188, 0.5629], ["H", "2a", 0.0139, 0.1136, 0.3185], ["H", "2a", 0.1823, 0.8852, 0.6864], ["H", "2a", 0.2696, 0.3529, 0.3179], ["H", "2a", 0.1592, 0.2578, 0.1618], ["H", "2a", 0.2971, 0.1008, 0.2673], ["H", "2a", 0.2154, 0.4448, 0.797], ["H", "2a", 0.388, 0.0197, 0.9412], ["H", "2a", 0.3676, 0.3329, 0.0616], ["Fe", "2a", 0.2526, 0.6926, 0.2473], ["C", "2a", 0.1463, 0.0625, 0.2976], ["C", "2a", 0.1321, 0.9186, 0.8297], ["C", "2a", 0.0803, 0.4473, 0.9029], ["C", "2a", 0.2344, -0.0167, 0.956], ["C", "2a", 0.2257, 0.331, 0.1613], ["Cl", "2a", 0.0982, 0.2079, 0.7137], ["Cl", "2a", 0.3278, 0.6771, 0.9148], ["Cl", "2a", 0.4058, 0.8269, 0.3644], ["Cl", "2a", 0.3584, 0.5589, 0.4062]], "relaxed_in": "r²SCAN+rVV10", "starting_structure": "a measured one from the Crystallography Open Database"}, "ground_state": {"method": "r²SCAN+rVV10", "program": "dft", "energy_above_hull_meV_per_atom": 176, "magnetic_order": "antiferromagnetic"}, "notes_on_the_results": {"notes": ["By Löwdin's projections, Cl1's p orbital along the axis of Vzz holds 1.75 electrons, and the two across it 1.90 each on average; Cl3's p orbital along the axis of Vzz holds 1.76 electrons, and the two across it 1.91 each on average; Cl4's p orbital along the axis of Vzz holds 1.76 electrons, and the two across it 1.91 each on average. These counts move charge from anions to cations, so they compare only between sites with like neighbours, and to about 0.03 electron. In our tests an imbalance of under 0.2 electron followed the gradient poorly.", "The remaining notes are on the crystal's structure and ground state.", "The crystal's relaxation moved far from the starting structure.", "Its volume ends 9% smaller than in the measured structure from which it began. The calculation leaves out thermal and zero-point expansion."]}, "run_times": {"this_property": ["r²SCAN+rVV10 single point with electric field gradients (42 atoms, 72 k-points, spin-polarised): 66 s on 16 vCPUs (AMD EPYC).", "r²SCAN+rVV10 single point (42 atoms, 72 k-points, spin-polarised): 96 s on 16 vCPUs (AMD EPYC).", "Together these used 43 vCPU-minutes."]}}